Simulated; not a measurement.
{"formula": "NbMn4Zn", "space_group": "F-43m", "property": "optical response and colour of a metal", "method": {"name": "r²SCAN", "program": "dft", "known_error": "In our tests on 21 metals, its reflectance near 633 nm missed the measured one by 4 percentage points in the median, but by 19 to 28 in copper, TiN and AuAl₂, and in an earlier test by 38 in VN."}, "notes": ["The spectrum is that of independent particles, without local fields or spin–orbit coupling. The free electrons' damping isn't calculated, but taken as 0.1 eV. The transitions between bands are smeared by 0.1 eV, and their lifetimes, which would smooth peaks and dips, are left out.", "A reflectance is a flat surface's at normal incidence, and the colour is that of its mirror reflection in daylight. They and ε are means over polarisations. The film is free-standing and has that mean ε, and the sunlight is AM1.5G. The sphere is far smaller than the wavelength, and a value for a range is a mean over photon energy.", "These are the figures of the magnetic order that is given, and can change much with that order. The plasma energy and colour can be far off if the moments are false. Its magnetic order, with its orbitals, has less symmetry than the structure, and so adds to any difference between polarisations. Domains, or warmth, would average that part out.", "The lowest plasmon is taken as the first energy at which ε₁ rises through zero with an ε₂ under 2, or under 5 if that zero is sharp. The strongest peak of energy loss can lie far higher. Over 8 eV ε₁ often grazes zero, so the plasmon can be many eV wide, and another zero could have counted. Its energy hasn't been tested against measurement.", "The remaining notes are on the crystal's structure and ground state.", "r²SCAN can give a metal moments that are too large, or that the real one lacks, and can choose the wrong order."], "caution": "The crystal's structure or ground state is in some doubt; see the notes after the results.", "structure": {"cell": {"a": 6.872}, "sites": [["Nb", "4a", 0, 0, 0], ["Mn", "16e", 0.6236, 0.6236, 0.6236], ["Zn", "4c", 0.25, 0.25, 0.25]], "relaxed_in": "r²SCAN", "starting_structure": "a calculated one from the Alexandria database"}, "values": {"unscreened_plasma_energy_of_free_electrons_eV": 2.43, "polarisation_of_plasmon_and_onset": "in the direction in which the crystal conducts best", "lowest_plasmon_eV": 16.2, "interband_onset_eV": null, "reflectance_percent": {"450 nm": 58, "550 nm": 63, "633 nm": 65, "650 nm": 65}, "permittivity_at_633_nm": {"ε1": -5.7, "ε2": 35}, "interband_ε2": {"0.5 eV": 67, "0.75 eV": 59, "1 eV": 57, "1.25 eV": 51, "1.5 eV": 44, "2 eV": 34, "3 eV": 18, "5 eV": 9.8}, "plasmonic_quality_−ε1/ε2_at_633_nm": 0.16, "colour_CIELAB": {"L*": 83, "a*": 1, "b*": 4, "C*": 4}, "sunlight_absorbed_by_an_opaque_piece_percent": 37, "daylight_through_a_10_nm_film_percent": 15, "width_of_hyperbolic_range_eV": null, "absorption_of_a_small_sphere_in_water_um2_per_um3": {"400 to 700 nm": 12, "700 to 1350 nm": 2.9}, "mean_interband_ε2_from_800_to_2500_nm": 55}, "ground_state": {"method": "r²SCAN", "program": "dft", "energy_above_hull_meV_per_atom": 132, "magnetic_order": "antiferromagnetic"}, "notes_on_the_results": {"notes": ["The free electrons' plasma energy is 2.43 eV (2.7 along a, 2.7 along b and 1.6 along c). The plasmon is given for light polarised in the direction in which the crystal conducts best. That polarisation's ε₁ first rises through zero at 0.34 eV, but with an ε₂ of 110 that is too damped to count as a plasmon. The lowest zero that is sharp, or has little loss, is the plasmon at 16.20 eV.", "For light polarised in the direction in which the crystal conducts best, the ε₂ of the transitions between bands is already over 1 at 0.3 eV, the lowest energy that is looked at, so no onset is given. A clear window, in which it stays under 1 just above the plasmon, is looked for only where the plasmon lies under 5 eV.", "At 633 nm, depending on the polarisation, the reflectance runs from 62 to 66%, a contrast of 4 points.", "The absorption of a small sphere of it in water has no strong, clear peak between 0.5 and 5 eV, but rises to 54 μm² per μm³ by 5 eV. The sphere's plasmon needs ε₁ near −3.5 and a small ε₂.", "The order of its spins splits polarisations that the structure makes alike, so its contrast between polarisations and any hyperbolic range may owe something to that order, and aren't given as values.", "The remaining notes are on the crystal's structure and ground state.", "In its magnetic order, a distortion strains the crystal by up to 0.6% and shifts atoms by up to 0.03 Å, which is averaged out in the structure that is given."]}, "run_times": {"this_property": ["r²SCAN single point with independent-particle optics (12 atoms, 490 k-points, 245-point k-mesh for the optics, 188 bands, k·p interpolation between the k-points, spin-polarised): 72 s on 16 vCPUs (AMD EPYC)."]}}